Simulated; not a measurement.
{"title": "Ligand exchange on a hydrogen-ended face, on Si(110), with one H on each top Si atom: Ti(NMe₂)₄ binds at Si–H and loses NMe₂ as HNMe₂", "sort": "ligand exchange on a hydrogen-ended face", "process": "Steps of this sort occur in a precursor's half-cycle of atomic layer deposition. These molecules and this surface are one of many combinations that were calculated for comparison, and need not be a working process.", "equation": "Si–H* + Ti(NMe₂)₄ → Si–Ti(NMe₂)₃* + HNMe₂", "notation": "A star marks what is bound to the surface. NMe₂ is dimethylamido.", "surface": "Si(110), with one H on each top Si atom", "molecules": ["Ti(NMe₂)₄, tetrakis(dimethylamido)titanium (TDMAT)", "HNMe₂, dimethylamine"], "series": [{"series": "on several surfaces: Ti(NMe₂)₄ binds at X–H and loses NMe₂ as HNMe₂", "what_changes": "the surface", "here": "Si(110), with one H on each top Si atom"}, {"series": "on Si(110), with one H on each top Si atom: M(NMe₂)₄ binds at Si–H and loses NMe₂ as HNMe₂", "what_changes": "the central atom M", "here": "Ti"}, {"series": "on Si(110), with one H on each top Si atom: TiL₄ binds at Si–H and loses L as HL", "what_changes": "the ligand L", "here": "NMe₂"}], "method": {"slab": "The slab was cut from the bulk crystal, with 5 atomic layers and an H-capped back. The lowest layer and its H are held. The cell has r²SCAN+rVV10's own lattice constants. For this record DFT relaxed all but the 24 held atoms of the slab's 84 (Si₆₀H₂₄), in a periodic cell of 11.53 by 10.87 Å at 90° (1.25 nm²) that is 27.5 Å high. Any DFT that went into making the slab beforehand, as for its lattice constants, was done in our DFT code, another plane-wave PAW code.", "dft": "Plane-wave PAW DFT in VASP 6.6.1, with a cutoff of 500 eV, a 2×2 mesh of k-points shifted from Γ by 0.5 and 0.5 of a step, Gaussian smearing of 0.01 eV and a dipole correction. Each gas is one molecule in a box, at the same cutoff. The PAW datasets are VASP's C_GW_new, H_GW, N_GW_new, Si and Ti_sv_GW, whose projectors are applied in real space on slabs. Structures were converged on r²SCAN+rVV10's own forces, to 0.03 eV/Å unless a doubt says otherwise, by our optimiser, in which a learned potential only chooses the next point. Each energy is then a single point from a fresh start, with its total moment held at a whole number. Where a closed shell on a slab had orbitals that polarise easily, or a narrow gap, a start with opposed moments was tried too, and a triplet if that won, if the gap was narrow or, in r²SCAN+rVV10, if one atom had filled and empty levels close together. A molecule with a small gap was tried at other total moments. Other methods began from r²SCAN+rVV10's moments, and on a slab kept an open shell's total. The lowest state is given, and that search can miss a lower one. The values in HSE06-D3(BJ), rev-vdW-DF2 and RPBE are such single points on r²SCAN+rVV10's structures, and not those methods' own minima or saddles. RPBE has no dispersion term, so can put a state that dispersion binds, as it does a large adsorbed molecule, far too high. Short launches in RPBE start each run, seed its spins, and print the charges of r²SCAN+rVV10's orbitals, which they then hold still. Their energies and forces, of which VASP can warn, aren't used.", "search": "Paths were searched with the potential PET-MAD (PET-MAD-S 1.6, learned from r²SCAN without spin), with D3(BJ) added. From 2 choices of reacting atoms it relaxed 240 poses with the bonds half made, tried to climb from 46 of them to saddles, and drove the bonds from 78 other starts, and found 0 paths. A second learned potential made 91 further searches for saddles and relaxed 200 poses of the adsorbed gas. A path, or another reaction altogether, may exist."}, "known_errors": ["This sort of step hasn't been checked against measurements. Where 17 of our saddles' energies from the gas were set against experiments, mostly for small molecules on silicon and metals, r²SCAN+rVV10 was off by 0.38 eV on average (70% of their mean size), and too low in 16. On the same structures the error was 0.30 eV (55%) in rev-vdW-DF2, 0.28 eV (51%) in RPBE. These checks, and any counts of repeated searches, are from calculations in our DFT code, another code. On our DFT code's structures for 81 cases, VASP's barriers and energies differed from that code's by a mean 0.016 eV in r²SCAN+rVV10 (1.4% of their mean size), by 0.009 eV or less in HSE06-D3(BJ) and RPBE (under 1%), and by 0.031 eV in rev-vdW-DF2 (3%). In the 38 quickest of 64 cases that were repeated whole, r²SCAN+rVV10's values differed by a median 0.013 eV (1%). But three of those searches ended with another path or site, and had values up to fourfold, or 1.5 eV, apart.", "In 97 random steps of this kind, searched with one potential, a second search with twice the tries found a path more than 0.1 eV lower, or one with no barrier, in 16, where barriers averaged 0.9 eV. Three slower ones hadn't ended, and neither search can find a mechanism that wasn't among its routes.", "In our DFT code, a finer k-mesh moved barriers and reaction energies by under 0.01 eV on average (under 1%), and by 0.17 eV at most.", "Energies are electronic ones, extrapolated to no smearing, with no zero-point, thermal or entropy terms and no spin–orbit coupling. They hold for this slab and coverage, and the slab's size wasn't varied for this case."], "reacting_bonds": {"where_the_product's_search_began": "at a SiH bonded to three Si, with that group's own hydrogen", "bonds_to_form": ["H76–N96", "Ti85–Si52"], "bonds_to_break": ["Si52–H76"], "bonds_free_to_break_or_stay": ["Ti85–N96"]}, "outcome": "No path for this step was found, so the barrier is unknown. One search ended thus: “The search with the potential found no path.” The product is the lowest that a separate search with the potential found, relaxed by DFT.", "values": [{"quantity": "barrier", "definition": "No path was found.", "eV": null}, {"quantity": "reaction energy", "definition": "The energy of the products apart less that of the reactants apart. It's negative where the step releases energy.", "eV": {"r²SCAN+rVV10": 0.13, "HSE06-D3(BJ)": -0.13, "rev-vdW-DF2": 0.09, "RPBE": 0.97}, "agreement": "The slab's 3 methods with dispersion disagree on the sign, and span 0.26 eV, or 200% of r²SCAN+rVV10's value. RPBE, without dispersion, has the same sign as r²SCAN+rVV10."}], "notes": ["HSE06-D3(BJ)'s exact exchange is on VASP's coarser grid (PRECFOCK = Fast). "], "states": {"about": "All of these are r²SCAN+rVV10's, unless a key names another method. An atom's number is its place in the cell, and a bonded neighbour is any atom within about 1.3 times the sum of the covalent radii, which at a saddle can be a mere contact. Stiff vibrations are the harmonic ones above 1300 cm⁻¹, of the atoms around the reacting bonds alone. A slab's gap and edges are those of the whole thin slab at its k-points, surface states and underside included, so they aren't the material's own. Those points omit Γ, so they can overstate even the slab's gap, and serve only to compare states. Where a molecule has no bound empty level, its LUMO is a state of its box. The dipole is the whole cell's, and is positive where its positive end is on top. Bader's charges are left out where their basins were doubtful, and on a slab with covalent bonds between like atoms, where their signs can mislead. Hirshfeld's are on another scale, and are usually several times smaller. ", "in_order": [{"state": "the surface before the step", "is": "a minimum", "lengths_Å": {"Si52–H76": 1.49}, "stiff_vibrations_per_cm": [2145, 2146, 2151], "bonded_neighbours_Å": {"Si52": "H76 1.49, Si59 2.34, Si57 2.34, Si47 2.35", "H76": "Si52 1.49"}, "hirshfeld_charges_e": {"Si52": 0.07, "H76": -0.07}, "gap_eV": {"r²SCAN+rVV10": 2.07, "HSE06-D3(BJ)": 2.51}, "band_edges_from_the_vacuum_eV": {"r²SCAN+rVV10": {"highest_filled": -5.31, "lowest_empty": -3.23}, "HSE06-D3(BJ)": {"highest_filled": -5.54, "lowest_empty": -3.03}}, "dipole_e_Å": 0.0}, {"state": "the arriving gas", "is": "a molecule of TiC₈H₂₄N₄", "lengths_Å": {"Ti85–N96": 1.91}, "bonded_neighbours_Å": {"Ti85": "N114 1.91, N87 1.91, N96 1.91, N105 1.91", "N96": "C95 1.44, C97 1.45, Ti85 1.91"}, "hirshfeld_charges_e": {"N96": -0.27}, "homo_lumo_gap_eV": {"r²SCAN+rVV10": 3.45, "HSE06-D3(BJ)": 4.54}}, {"state": "the surface after the step", "is": "a minimum", "lengths_Å": {"Ti85–Si52": 2.71}, "stiff_vibrations_per_cm": [2121, 2145], "bonded_neighbours_Å": {"Si52": "Si59 2.36, Si57 2.36, Si47 2.39, Ti85 2.71", "Ti85": "N114 1.89, N87 1.89, N105 1.90, Si52 2.71"}, "hirshfeld_charges_e": {"Si52": -0.13}, "gap_eV": {"r²SCAN+rVV10": 2.03, "HSE06-D3(BJ)": 2.47}, "band_edges_from_the_vacuum_eV": {"r²SCAN+rVV10": {"highest_filled": -4.28, "lowest_empty": -2.25}, "HSE06-D3(BJ)": {"highest_filled": -4.55, "lowest_empty": -2.09}}, "dipole_e_Å": 0.7}, {"state": "the leaving gas", "is": "a molecule of C₂H₇N", "lengths_Å": {"H76–N96": 1.01}, "bonded_neighbours_Å": {"H76": "N96 1.01", "N96": "H76 1.01, C95 1.45, C97 1.45"}, "hirshfeld_charges_e": {"H76": 0.1, "N96": -0.17}, "homo_lumo_gap_eV": {"r²SCAN+rVV10": 5.12, "HSE06-D3(BJ)": 5.6}}]}, "structures": {"about": "Positions in Å of the reacting groups and the atoms that hold them, with the vacuum along +z. The slab is periodic in its plane, so two bonded atoms may be printed a cell apart. The minima and saddles are r²SCAN+rVV10's.", "the surface before the step": "Si47 9.61 8.15 12.96; Si52 9.61 9.52 14.87; Si57 7.69 10.86 14.87; Si59 11.53 10.86 14.87; H76 9.61 8.65 16.08", "the surface after the step": "Si47 9.61 8.19 13.08; Si52 9.61 9.46 15.11; Si57 7.71 10.84 14.84; Si59 11.50 10.84 14.86; Ti85 9.52 8.99 17.77; C86 6.90 10.10 18.70; N87 7.69 8.98 18.26; C88 6.95 7.74 18.40; H89 6.59 9.98 19.75; H90 7.45 11.04 18.62; H91 5.98 10.19 18.10; H92 6.78 7.50 19.46; H93 7.48 6.90 17.94; H94 5.97 7.81 17.91; C104 9.83 11.86 18.18; N105 10.31 10.54 18.54; C106 11.36 10.62 19.53; H107 9.11 11.82 17.36; H108 10.66 12.50 17.84; H109 9.36 12.36 19.04; H110 11.62 9.64 19.92; H111 12.27 11.09 19.12; H112 11.03 11.24 20.38; C113 11.91 7.62 18.33; N114 10.47 7.44 18.32; C115 10.10 6.11 18.74; H116 12.41 6.86 17.71; H117 12.20 8.60 17.93; H118 12.31 7.54 19.35; H119 9.02 5.98 18.77; H120 10.52 5.36 18.06; H121 10.50 5.90 19.75"}, "run_times": ["search for the step's paths with the learned potential PET-MAD and D3(BJ), 2 runs (121 atoms): 10,763 to 11,743 s each on 16 vCPUs (AMD EPYC).", "first guesses at the step's saddles with the learned potential PET-MAD and D3(BJ), 2 runs (121 atoms): 888 to 948 s each on 16 vCPUs (AMD EPYC).", "searches for saddles and their ends with a learned potential, and not DFT, 4 runs (121 atoms): 7 to 128 s each on one shared H100.", "relaxations with a learned potential, and not DFT, 3 runs (111 to 121 atoms): 19 to 44 s each on one shared H100.", "checks of the proposed structures with the learned potential PET-MAD and D3(BJ), 3 runs (121 atoms): 27 to 65 s each on 8 vCPUs (AMD EPYC, Intel Xeon).", "search for the lowest product with the learned potential PET-MAD and D3(BJ) (121 atoms): 485 s on 16 vCPUs (AMD EPYC).", "r²SCAN+rVV10 relaxation in VASP, with the learned potential PET-MAD choosing the steps, 5 runs (84 to 111 atoms): 374 to 1,352 s each on 32 vCPUs (AMD EPYC).", "r²SCAN+rVV10 single point in VASP, after a rough start in RPBE, 5 runs (84 to 111 atoms): 529 to 2,433 s each on 32 vCPUs (AMD EPYC, Intel Xeon).", "r²SCAN+rVV10 relaxation of a molecule in VASP, with the learned potential PET-MAD choosing the steps, 4 runs (10 to 37 atoms): 109 to 5,798 s each on 8 vCPUs (AMD EPYC, Intel Xeon).", "r²SCAN+rVV10 single point of a molecule in VASP, after a rough start in RPBE, 3 runs (10 to 37 atoms): 119 to 748 s each on 8 vCPUs (AMD EPYC).", "rev-vdW-DF2 single point of a molecule in VASP, after a rough start in RPBE, 2 runs (10 to 37 atoms): 54 to 2,376 s each on 8 vCPUs (AMD EPYC, Intel Xeon).", "RPBE single point of a molecule in VASP, after a rough start in RPBE, 2 runs (10 to 37 atoms): 30 to 480 s each on 8 vCPUs (AMD EPYC, Intel Xeon).", "HSE06-D3(BJ) single point of a molecule in VASP, after a rough start in RPBE, 2 runs (10 to 37 atoms): 48 to 142 s each on 8 vCPUs (AMD EPYC, Intel Xeon).", "rev-vdW-DF2 single point in VASP, after a rough start in RPBE, 2 runs (84 to 111 atoms): 209 to 823 s each on 16 vCPUs (Intel Xeon).", "RPBE single point in VASP, after a rough start in RPBE, 2 runs (84 to 111 atoms): 170 to 720 s each on 16 vCPUs (AMD EPYC, Intel Xeon).", "HSE06-D3(BJ) single point in VASP, after a rough start in RPBE, 2 runs (84 to 111 atoms): 1,093 to 7,545 s each on 32 vCPUs (AMD EPYC, Intel Xeon).", "r²SCAN+rVV10 force constants by finite differences in VASP, 2 runs (84 to 111 atoms): 4,262 to 6,993 s each on 32 vCPUs (AMD EPYC).", "r²SCAN+rVV10 force constants by finite differences in VASP, 2 runs (10 to 37 atoms): 3,864 to 9,841 s each on 8 vCPUs (AMD EPYC, Intel Xeon)."]}